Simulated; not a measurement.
{"formula": "Sr6As3O2", "space_group": "I4/mmm", "property": "Bader charges", "method": {"name": "r²SCAN+rVV10, with Bader's analysis of the density", "program": "our DFT code", "known_error": "In our tests on over 100 crystals, our DFT code's and VASP's mean charges of an element differed by 0.01 e in the median, and by about 0.3 e at most, in perchlorates, where our DFT code's match a calculation with all the electrons."}, "notes": ["A Bader charge is not an oxidation state: in a salt it's usually smaller, and in an alloy it also counts how the atoms share the space.", "Our own script averages the atoms' charges, and gives any maximum of the density on a bond between two like atoms of a non-metal or metalloid to those atoms.", "Electrons between the atoms, as in an electride, count as an atom's unless the density has a maximum there."], "structure": {"cell": {"a": 4.872, "c": 24.787}, "sites": [["Sr", "4e", 0, 0, 0.302], ["Sr", "8g", 0, 0.5, 0.083], ["As", "2a", 0, 0, 0], ["As", "4e", 0, 0, 0.1737], ["O", "4e", 0, 0, 0.3984]], "relaxed_in": "r²SCAN+rVV10", "starting_structure": "a calculated one from the Alexandria database"}, "values": {"mean_charges_e": {"Sr": 1.44, "As": -1.86, "O": -1.52}, "mean_basin_volumes_Å3": {"Sr": 19.7, "As": 46.8, "O": 17.7}}, "ground_state": {"method": "r²SCAN+rVV10", "program": "our DFT code", "energy_above_hull_meV_per_atom": 72, "magnetic_order": "none"}, "run_times": {"this_property": ["Our DFT code, r²SCAN+rVV10 single point with Bader charges (11 atoms, 288 k-points): 31 s on 4 vCPUs (AMD EPYC)."]}}